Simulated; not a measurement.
{"material": "amorphous Si₃₅Al₂₆Mg₂₃B₁₆ oxynitride with 47% N", "nominal_atomic_percent": {"Al": 11.49, "B": 7.07, "Mg": 10.16, "N": 26.23, "O": 29.58, "Si": 15.47}, "how_its_cells_were_made": "The learned potential PET-MAD-S 1.6 cooled 6 melts of about 100 atoms (starting temperature 3800 to 4200 K) at 100 to 120 K/ps, with its pressure corrected to DFT's, to 45% of their starting temperature, and then to 300 K in a few ps. VASP, in r²SCAN+rVV10 without spin, then relaxed each glass's atoms and volume at 0 K. Springs kept the hot anions from pairing. So fast a quench leaves more disorder than a real glass has, and the composition may really crystallise or unmix.", "caution": "Some of these results are doubtful; see the notes after them.", "cell": "Number 6 of 6. One cell's values scatter about the glass's.", "atoms_in_the_cell": {"Al": 11, "B": 7, "Mg": 10, "N": 26, "O": 30, "Si": 16}, "structure": {"method": "A learned potential's quench, last relaxed in r²SCAN+rVV10 by our DFT code.", "cubic_cell_side_angstrom": 10.307, "positions_angstrom": {"Al": [[1.66, 4.59, 3.26], [6.72, 2.59, 1.46], [4.04, 3.32, 3.71], [9.8, 9.65, 3.24], [0.3, 2.84, 6.86], [8.43, 6.06, 9.99], [1.9, 7.36, 0.93], [0.92, 5.16, 9.21], [5.67, 6.13, 4.36], [5.36, 8.35, 6.17], [8.65, 0.15, 7.73]], "B": [[3.13, 2.97, 7.31], [3.84, 5.93, 2.2], [6.26, 0.12, 7.37], [7.59, 0.36, 5.05], [3.57, 5.09, 10.15], [9.38, 8.29, 1.2], [6.59, 7.03, 1.07]], "Mg": [[2.79, 2.32, 10.17], [8.78, 2.22, 3.78], [2.97, 0.57, 7.96], [0.13, 8.56, 8.87], [7.75, 9.44, 0.01], [6.78, 9.62, 2.58], [9.63, 5.09, 5.3], [8.83, 8.25, 5.74], [1.82, 8.81, 5.68], [7.76, 2.67, 6.9]], "N": [[2.09, 2.82, 3.9], [8.52, 9.04, 2.0], [6.1, 3.76, 7.3], [0.69, 4.61, 7.43], [9.46, 1.88, 7.91], [4.65, 9.99, 2.83], [5.97, 8.11, 0.6], [3.38, 4.34, 6.83], [2.08, 2.13, 6.67], [1.45, 6.98, 9.39], [3.16, 8.73, 0.9], [5.6, 6.33, 6.29], [6.77, 0.18, 8.74], [0.4, 8.13, 1.7], [6.12, 2.72, 10.03], [2.49, 1.23, 1.62], [3.67, 6.24, 0.77], [7.31, 0.58, 6.45], [9.76, 4.87, 10.28], [3.91, 2.41, 8.38], [8.26, 3.52, 2.11], [4.22, 1.77, 4.84], [9.58, 5.72, 3.23], [6.94, 0.96, 3.93], [4.48, 6.84, 3.09], [7.39, 5.99, 1.26]], "O": [[8.76, 9.97, 4.72], [0.22, 8.14, 4.3], [1.82, 0.21, 4.78], [9.0, 7.78, 10.21], [8.47, 6.33, 6.14], [5.02, 9.91, 7.01], [6.86, 0.77, 1.06], [4.1, 7.65, 8.82], [4.87, 4.51, 4.74], [4.44, 0.52, 0.07], [2.39, 4.36, 10.03], [9.33, 3.12, 5.49], [10.29, 1.09, 2.98], [7.03, 8.23, 6.9], [3.75, 8.48, 5.13], [4.69, 4.83, 9.45], [2.13, 9.1, 7.75], [9.47, 10.18, 9.51], [1.48, 1.22, 9.27], [7.06, 5.3, 3.84], [2.34, 6.81, 6.81], [1.39, 5.26, 4.94], [6.08, 8.3, 4.36], [9.66, 9.09, 7.21], [5.3, 2.48, 2.61], [1.7, 6.3, 2.56], [9.7, 2.12, 0.37], [7.44, 6.13, 8.59], [0.74, 3.45, 2.0], [3.45, 4.62, 2.58]], "Si": [[5.27, 3.43, 8.75], [10.19, 1.34, 9.35], [1.36, 1.92, 2.61], [1.96, 5.22, 6.48], [9.65, 3.58, 1.03], [5.01, 4.68, 6.39], [7.17, 6.61, 7.08], [4.35, 7.77, 0.16], [2.54, 1.61, 5.1], [5.27, 1.15, 3.72], [4.53, 8.44, 3.69], [2.56, 7.61, 8.25], [8.09, 5.2, 2.64], [0.29, 7.04, 3.03], [3.57, 10.28, 1.41], [5.97, 1.02, 9.97]]}}, "density": {"method": "The volume that VASP's r²SCAN+rVV10 gave after the learned potential's quench.", "known_error": "It was 4% from the measured density (root mean square) in 45 oxide glasses and dense films.", "g_per_cm3": 2.9}, "thermal_conductivity": {"method": "Calculated by the harmonic theory of Allen and Feldman, in r²SCAN+rVV10 without spin, by our plane-wave PAW DFT code. That relaxed the cell's atoms again at its volume, to 0.003 eV/Å, and found its force constants by perturbation theory, at 500 eV and Γ. They were interpolated to 4×4×4 wavevectors, with the long-ranged forces of the Born charges. A mode's diffusivity sums its couplings to the others by the heat flux, and we gave that sum's delta function a Gaussian's standard deviation of 1.6 meV, which is four spacings of the lower half of the modes. The modes have Bose–Einstein statistics, and the structure is frozen at every temperature. Anharmonicity, the long free paths of sound waves, any electrons' heat and a film's interfaces are left out.", "known_error": "It usually reads low, and it failed its check on films. For about 55 bulk oxide glasses at room temperature, it gave a median 0.8 of the measured value, and 0.65 to 1.1 for eight in ten. About a quarter of those were measured as diffusivities, which we multiplied by our own heat capacities. For 19 oxide and nitride films the median was 0.8 too, but that range was 0.5 to 1.6, and it predicted the changes between one laboratory's films no better than assuming none. In–Zn and In–Ga–Zn oxides read 0.45 to 0.75, and no oxide of Hf or Zr could be checked. Other temperatures are nearly unchecked, and the cold values can be much lower still, as Si₃N₄'s was at 100 K.", "cautions": ["Some of these results are doubtful; see the notes after them."], "at_300_k_w_per_m_k": 1.21, "along_x_y_and_z_at_300_k_w_per_m_k": [1.13, 1.25, 1.26], "by_temperature_w_per_m_k": {"100 K": 0.5, "150 K": 0.771, "200 K": 0.968, "250 K": 1.11, "300 K": 1.21, "400 K": 1.35, "500 K": 1.42, "600 K": 1.47}, "notes_on_the_results": {"cautions": ["In this cell, halving or doubling the Gaussian changes the value at 100 K by 11%."]}}, "dielectric_response": {"method": "Perturbation theory in r²SCAN+rVV10 by our DFT code, on a shifted 2×2×2 mesh, with the ions' part from the harmonic modes at Γ. One soft mode can dominate that part in a cell.", "known_error": "These weren't themselves checked against measurements. In 356 oxide cells both constants were a median 2% above those of a method in VASP, whose static constant erred by about 25% against measured oxides. That one was 1.6 to 1.8 times too high for five of nine films with much La or Zr, and only 0.4 to 0.6 of the four highest measured constants, those of Nb₂O₅, SrTa₂O₆, LaLuO₃ and a bismuth borate.", "electronic_dielectric_constant": 3.26, "static_dielectric_constant": 8.1, "mean_born_charges_e": {"Al": 2.77, "B": 2.02, "Mg": 2.1, "N": -2.23, "O": -1.92, "Si": 3.11}}, "notes_on_the_results": {"caution": ["In this cell, as last relaxed in r²SCAN+rVV10 by our DFT code, boron has only two neighbours within 2 Å at 1 of 7 sites. The learned potential's fast quench often leaves such atoms, which a real glass needn't have. In r²SCAN+rVV10, cells with them typically have a harmonic mode at 1,800 to 2,100 cm⁻¹, which cells without them lack."]}, "run_times": ["r²SCAN+rVV10 relaxation, perturbation theory with a field and Allen–Feldman sums in our DFT code (100 atoms): 403 s on 16 vCPUs (AMD EPYC)."]}